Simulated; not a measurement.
{"formula": "Ba4SrNb3O12", "space_group": "Im-3m", "property": "a calculation that gave no result", "of": {"calculation": "magnetocrystalline anisotropy", "settings": {"functional": "r2SCAN", "self-consistent": false}}, "method": {"name": "magnetocrystalline anisotropy, for the crystal as relaxed in r²SCAN", "program": "dft"}, "notes": ["The remaining notes are on the crystal's structure and ground state.", "Without a U, r²SCAN can turn an insulating oxide or halide with moments into a metal.", "r²SCAN can give a metal moments that are too large, or that the real one lacks, and can choose the wrong order."], "caution": "The crystal's structure or ground state is in some doubt; see the notes after the results.", "structure": {"cell": {"a": 8.433}, "sites": [["Ba", "8c", 0.25, 0.25, 0.25], ["Sr", "2a", 0, 0, 0], ["Nb", "6b", 0, 0.5, 0.5], ["O", "12d", 0.25, 0, 0.5], ["O", "12e", 0.2742, 0, 0]], "relaxed_in": "r²SCAN", "starting_structure": "a calculated one from the Alexandria database"}, "ground_state": {"method": "r²SCAN", "program": "dft", "energy_above_hull_meV_per_atom": 66, "magnetic_order": "ferromagnetic"}, "notes_on_the_results": {"notes": ["No orbital moments are given, since the spins' response to spin–orbit coupling could not be solved. By its cubic symmetry the crystal has no anisotropy of second order.", "The remaining notes are on the crystal's structure and ground state.", "The ground state's Fermi level lies about 0.4 eV above a gap of about 2.9 eV, with 1 electron between them for every 20 atoms. A functional without exact exchange, or a high symmetry, can spread out a carrier that the real crystal traps."]}, "run_times": {"this_calculation": ["r²SCAN single point with force-theorem magnetic anisotropy, stopped by an error (20 atoms, 5×5×5 k-mesh, spin-polarised): 77 s on 16 vCPUs (AMD EPYC)."]}}